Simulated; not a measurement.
{"formula": "FeNi2Pd9", "space_group": "P4/mmm", "property": "relaxed structure and formation energy", "method": {"name": "r²SCAN", "program": "dft", "known_error": "On magnetic metals in our tests, it missed measured formation enthalpies by 0.08 eV per atom and volumes by 2% on average. Its competing phases and elements may have used any of our builds. Put on one zero, their energies agreed within 0.13 meV per atom in nine of ten, but about one magnetic run in fifty ended in another state."}, "notes": ["A learned potential took the relaxation's first steps, and DFT finished it. No distortion of lower symmetry was looked for, except any that an order of spins or orbitals brings, so the crystal may be unstable against one.", "The hull is built from a list of measured and predicted phases of these elements, in the same method. Most of those were relaxed by a learned potential and then loosely by DFT, which in a few left the potential's cell as it was.", "In our tests the cohesive energies of 22 transition metals missed by 0.4 eV per atom on average, and a compound carries its elements' errors in proportion.", "The states at the Fermi level are averaged over about 0.1 eV.", "A label such as Pd1 counts that element's sites, in the structure's order.", "The formation energy is relative to ferromagnetic bcc Fe, ferromagnetic fcc Ni and fcc Pd (ferromagnetic in r²SCAN, unlike the real metal; the moments lower that metal by about 10 meV per Pd atom).", "Our list of phases has no other structure of this formula, so none was compared.", "r²SCAN puts the magnetic metals Cr, Fe and Co too low in energy beside many of their compounds, so one that has been made can seem unstable, most of all where that element is among its competing phases. In our tests, the formation energies of CoSb, Co₂P, Zr₂Co, HfCo₂, FeGe, FeSi and Cr₃Si lay about 0.1 to 0.2 eV per atom above measured ones, but those of Pt's alloys with Cr or Fe (CrPt₃, FePt, FePt₃ and Fe₃Pt) lay about as far below.", "r²SCAN can give a metal moments that are too large, or that the real one lacks, and can choose the wrong order."], "values": {"formation_energy_eV_per_atom": -0.042, "energy_above_hull_meV_per_atom": 41, "cohesive_energy_eV_per_atom": 4.28, "band_gap_eV": 0.0, "states_at_fermi_level_per_eV_per_atom": 0.89, "unenhanced_sommerfeld_coefficient_mJ_per_K2_per_mol_of_atoms": 2.1, "density_g_per_cm3": 11.03, "volume_Å3_per_atom": 14.19, "magnetic_order": "ferromagnetic", "kind_of_order_is_decided_in_this_method": true, "net_moment_μB_per_formula_unit": 8.59, "dimensions_of_bonding": 3, "is_polar": false, "nearest_neighbours_Å": {"Ni–Pd": 2.7, "Fe–Pd": 2.71, "Pd–Pd": 2.71}, "neighbours": {"Fe": "12 Pd (8 at 2.71 and 4 at 2.72 Å) [cuboctahedron]", "Ni": "12 Pd (4 at 2.70, 4 at 2.72 and 4 at 2.74 Å) [cuboctahedron]", "Pd1": "8 Pd at 2.71 Å and 4 Fe at 2.72 Å [cuboctahedron]", "Pd2": "4 Ni at 2.70 Å and 8 Pd at 2.72 Å [cuboctahedron]", "Pd3": "4 Ni at 2.72 Å and 8 Pd at 2.72 Å [cuboctahedron]", "Pd4": "2 Fe at 2.71 Å, 8 Pd (2 at 2.71 and 6 at 2.72 Å) and 2 Ni at 2.74 Å [cuboctahedron]"}, "shortest_distances_of_other_pairs_Å": {"Ni–Ni": 3.78, "Fe–Fe": 3.84, "Fe–Ni": 3.87}, "lowest_mixture_of_other_formulas": [{"formula": "FeNi2Pd6", "space_group": "Fmmm", "share_of_atoms": 0.469, "formation_energy_eV_per_atom": -0.102, "structure_is_from": "OQMD"}, {"formula": "FePd8", "space_group": "I4/mmm", "share_of_atoms": 0.281, "formation_energy_eV_per_atom": -0.104, "structure_is_from": "OQMD"}, {"formula": "NiPd3", "space_group": "P4/mmm", "share_of_atoms": 0.25, "formation_energy_eV_per_atom": -0.023, "structure_is_by_analogy": true}], "energy_above_that_mixture_meV_per_atom": 41}, "structure": {"cell": {"a": 3.844, "c": 11.526}, "sites": [["Fe", "1a", 0, 0, 0], ["Ni", "2g", 0, 0, 0.3358], ["Pd", "1c", 0.5, 0.5, 0], ["Pd", "2e", 0, 0.5, 0.5], ["Pd", "2h", 0.5, 0.5, 0.3332], ["Pd", "4i", 0, 0.5, 0.1664]], "relaxed_in": "r²SCAN", "before_relaxation": {"source": "a calculated one from the Alexandria database", "space_group": "P4/mmm", "cell": {"a": 3.878, "c": 11.613}, "sites": [["Fe", "1a", 0, 0, 0], ["Ni", "2g", 0, 0, 0.3364], ["Pd", "1c", 0.5, 0.5, 0], ["Pd", "2e", 0, 0.5, 0.5], ["Pd", "2h", 0.5, 0.5, 0.3331], ["Pd", "4i", 0, 0.5, 0.1664]]}}, "notes_on_the_results": {"notes": ["The search for the ground state has two passes, and its times and messages cover both. That descent is used where it ends clearly lower. The competing phases had no such descent, so a magnetic one may have a lower state too, which would raise the crystal against it.", "The filling of the orbitals can lower the symmetry, and so split sites and k-points that would be equivalent. The space group, polarity and names of k-points here are those of the structure with any slight distortion averaged out."]}, "run_times": {"relaxation_and_ground_state": ["The learned potential PET-OMat, first guess at the structure, which DFT may not use (12 atoms): 9 s on 4 vCPUs (Intel Xeon).", "r²SCAN single point, 6 runs (spin-polarised): from 24 s (12 atoms, 50 k-points) to 5.8 min (24 atoms, 324 k-points) on 4 vCPUs, summing to 15 min.", "r²SCAN single point, 9 runs (spin-polarised): from 19 s (12 atoms, 486 k-points) to 14 min (24 atoms, 324 k-points) on 16 vCPUs, summing to 43 min.", "r²SCAN single point (24 atoms, 324 k-points, spin-polarised): 37 min on 32 vCPUs (Intel Xeon).", "r²SCAN relaxation, 6 runs (spin-polarised): from 83 s (12 atoms, 256 k-points, 4 steps) to 55 min (24 atoms, 128 k-points, 8 steps) on 16 vCPUs, summing to 95 min.", "r²SCAN relaxation (12 atoms, 256 k-points, spin-polarised, 4 steps): 4.1 min on 4 vCPUs (Intel Xeon).", "r²SCAN relaxation (24 atoms, 324 k-points, spin-polarised, 4 steps): 67 min on 32 vCPUs (Intel Xeon).", "r²SCAN single point (12 atoms, 256 k-points, light settings): 12 s on 4 vCPUs (AMD EPYC).", "r²SCAN single point, 2 runs (24 atoms, 128 k-points, spin-polarised, light settings): 25 to 30 s each on 16 vCPUs (AMD EPYC).", "r²SCAN search for the lowest filling of the orbitals, 2 runs (spin-polarised): 2.3 min (12 atoms, 50 k-points) and 4.2 min (24 atoms, 324 k-points) on 4 vCPUs (Intel Xeon).", "r²SCAN search for the lowest filling of the orbitals, 3 runs (24 atoms, 324 k-points, spin-polarised): 11 to 17 min each on 16 vCPUs (Intel Xeon), summing to 40 min.", "r²SCAN relaxation, 6 runs (spin-polarised): from 2.2 min (12 atoms, 256 k-points, 4 steps) to 11 min (24 atoms, 128 k-points, 5 steps) on 4 vCPUs (Intel Xeon), summing to 32 min.", "r²SCAN relaxation, 5 runs (spin-polarised): from 8.8 min (48 atoms, 100 k-points, 5 steps) to 14 min (24 atoms, 324 k-points, 4 steps) on 16 vCPUs (Intel Xeon), summing to 51 min.", "r²SCAN single point, 12 runs (light settings): from 21 s (12 atoms, 256 k-points) to 14 min (24 atoms, 128 k-points, spin-polarised) on 4 vCPUs (Intel Xeon), summing to 47 min.", "r²SCAN single point with band energies (12 atoms, 486 k-points, bands at 213 k-points, spin-polarised): 3.7 min on 4 vCPUs (Intel Xeon).", "Together these used 124 vCPU-hours."]}}